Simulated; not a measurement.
{"formula": "Ca5PtGa2", "space_group": "I4/mcm", "property": "optical response and colour of a metal", "method": {"name": "r²SCAN", "program": "dft", "known_error": "In our tests on 21 metals, its reflectance near 633 nm missed the measured one by 4 percentage points in the median, but by 19 to 28 in copper, TiN and AuAl₂, and in an earlier test by 38 in VN."}, "notes": ["The spectrum is that of independent particles, without local fields or spin–orbit coupling. The free electrons' damping isn't calculated, but taken as 0.1 eV. The transitions between bands are smeared by 0.1 eV, and their lifetimes, which would smooth peaks and dips, are left out.", "A reflectance is a flat surface's at normal incidence, and the colour is that of its mirror reflection in daylight. They and ε are means over polarisations. The film is free-standing and has that mean ε, and the sunlight is AM1.5G. The sphere is far smaller than the wavelength, and a value for a range is a mean over photon energy.", "The lowest plasmon is taken as the first energy at which ε₁ rises through zero with an ε₂ under 2, or under 5 if that zero is sharp. The strongest peak of energy loss can lie far higher. Over 8 eV ε₁ often grazes zero, so the plasmon can be many eV wide, and another zero could have counted. Its energy hasn't been tested against measurement."], "structure": {"cell": {"a": 7.512, "c": 15.486}, "sites": [["Ca", "4c", 0, 0, 0], ["Ca", "16l", 0.1774, 0.6774, 0.1508], ["Pt", "4a", 0, 0, 0.25], ["Ga", "8h", 0.3847, 0.8847, 0]], "relaxed_in": "r²SCAN", "starting_structure": "a calculated one from the Alexandria database"}, "values": {"unscreened_plasma_energy_of_free_electrons_eV": 2.49, "least_unscreened_plasma_energy_over_polarisations_eV": 2.14, "polarisation_of_plasmon_and_onset": "across c", "lowest_plasmon_eV": 10.98, "interband_onset_eV": null, "reflectance_percent": {"450 nm": 54, "550 nm": 55, "633 nm": 53, "650 nm": 54}, "permittivity_at_633_nm": {"ε1": -4.0, "ε2": 11}, "interband_ε2": {"0.5 eV": 64, "0.75 eV": 41, "1 eV": 35, "1.25 eV": 22, "1.5 eV": 14, "2 eV": 11, "3 eV": 5.2, "5 eV": 5.1}, "plasmonic_quality_−ε1/ε2_at_633_nm": 0.36, "colour_CIELAB": {"L*": 79, "a*": -2, "b*": 0, "C*": 2}, "sunlight_absorbed_by_an_opaque_piece_percent": 40, "daylight_through_a_10_nm_film_percent": 37, "width_of_hyperbolic_range_eV": 0.0, "absorption_of_a_small_sphere_in_water_um2_per_um3": {"400 to 700 nm": 32, "700 to 1350 nm": 7.3}, "mean_interband_ε2_from_800_to_2500_nm": 33}, "ground_state": {"method": "r²SCAN", "program": "dft", "energy_above_hull_meV_per_atom": 78, "magnetic_order": "none"}, "notes_on_the_results": {"notes": ["The free electrons' plasma energy is 2.49 eV (2.6 across c and 2.1 along c). The plasmon is given for light polarised across c, where the crystal conducts best. That polarisation's ε₁ first rises through zero at 4.13 eV, but with an ε₂ of 3.4 that is too damped to count as a plasmon. With such a loss a zero counts only if its width is under a fifth of its energy, and this one's width is 2.23 eV. The lowest zero that is sharp, or has little loss, is the plasmon at 10.98 eV. By axis, the lowest plasmons are: none under 8 eV (a zero at 4.13 eV is too damped) across c and 3.51 eV along c.", "Up to 8 eV, the mean ε₂ of the transitions between bands has a local peak of 5.2 at 5.0 eV. For light polarised across c, the ε₂ of the transitions between bands is already over 1 at 0.3 eV, the lowest energy that is looked at, so no onset is given. A clear window, in which it stays under 1 just above the plasmon, is looked for only where the plasmon lies under 5 eV.", "At 633 nm, by axis, ε is −5.5 + 11i across c and −1.1 + 11i along c. Depending on the polarisation, it reflects 57% across c and 46% along c, a contrast of 11 points.", "Between 0.5 and 5 eV, a small sphere of it in water absorbs with its most prominent peak at 3.44 eV, where its cross-section for each volume is 84 μm² per μm³ and ε is −2.7 + 3.8i for the polarisation that absorbs most. The sphere's plasmon needs ε₁ near −3.5 and a small ε₂.", "From 3.52 eV to 4.12 eV, ε₁ is negative for one polarisation and positive for another, and that is the widest of several such stretches. But to count as hyperbolic it has to be larger in size than ε₂ in both, and no such range is 0.05 eV wide. Within that stretch it comes nearest at 3.68 eV, where ε is −1.3 + 3.3i across c and 1.3 + 3.3i along c."]}, "run_times": {"this_property": ["r²SCAN single point with independent-particle optics (16 atoms, 147 k-points, 275 bands, k·p interpolation between the k-points): 1.8 min on 4 vCPUs (AMD EPYC)."]}}